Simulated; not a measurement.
{"formula": "Sc2Ru5GaB2", "space_group": "P4/mbm", "property": "Mössbauer parameters", "of": {"nucleus": "99Ru"}, "method": {"name": "r²SCAN", "program": "dft", "known_error": "In our tests its isomer shifts missed 11 measured ones by 0.06 mm/s on average, of a range of 1.9."}, "notes": ["The parameters are for atoms at rest. Velocities are for the γ ray of 89.4 keV. The coupling is eQVzz, for the excited level's tabulated quadrupole moment Q of +231 mb (Stone, IAEA, INDC(NDS)-0833, 2021). A site's number counts its element's sites in the structure's order.", "The isomer shift is against Ru metal, from the density at the nucleus by a straight line that is fitted to the measured shifts of 11 sites. Four of those are complex ions, which we calculated in salts of our own choice. We haven't compared this nucleus's calculated couplings with measured ones.", "Where the asymmetry is near 1, the signs and Vzz's axis say little."], "structure": {"cell": {"a": 9.299, "c": 3.023}, "sites": [["Sc", "4g", 0.1743, 0.6743, 0], ["Ru", "2c", 0, 0.5, 0.5], ["Ru", "8j", 0.0709, 0.2149, 0.5], ["Ga", "2a", 0, 0, 0], ["B", "4g", 0.3745, 0.8745, 0]], "relaxed_in": "r²SCAN", "starting_structure": "a calculated one from the Alexandria database"}, "values": {"sites": {"Ru1": {"isomer_shift_mm_per_s": -0.11, "quadrupole_coupling_mm_per_s": -0.56, "Vzz_1e21_V_per_m2": -7.25, "asymmetry": 0.86, "Vzz_axis": "at right angles to c"}, "Ru2": {"isomer_shift_mm_per_s": -0.28, "quadrupole_coupling_mm_per_s": 0.24, "Vzz_1e21_V_per_m2": 3.15, "asymmetry": 0.33, "Vzz_axis": "at right angles to c"}}, "mean_isomer_shift_mm_per_s": -0.25}, "ground_state": {"method": "r²SCAN", "program": "dft", "energy_above_hull_meV_per_atom": 0, "magnetic_order": "none"}, "notes_on_the_results": {"notes": ["At Ru2, a coarser mesh of k-points changes the quadrupole coupling by 0.03 mm/s.", "By Löwdin's projections, Ru1's d orbitals hold 7.31 electrons, and dxy + dx²−y² − (dxz + dyz)/2 − dz² is +0.26, with z along the axis of Vzz; Ru2's d orbitals hold 7.39 electrons, and dxy + dx²−y² − (dxz + dyz)/2 − dz² is −0.27, with z along the axis of Vzz. These counts move charge from anions to cations, so they compare only between sites with like neighbours, and to about 0.03 electron. A positive imbalance makes Vzz more positive, but uneven p orbitals, which aren't counted, often outweigh it."]}, "run_times": {"this_property": ["r²SCAN single point with electric field gradients, 2 runs (20 atoms): 14 s (700 k-points) and 14 s (352 k-points) on 16 vCPUs (AMD EPYC).", "r²SCAN single point (20 atoms, 352 k-points): 17 s on 16 vCPUs (AMD EPYC).", "Together these used 12 vCPU-minutes."]}}